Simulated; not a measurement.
{"formula": "CeCoPH", "space_group": "P4/nmm", "property": "Bader charges", "method": {"name": "r²SCAN, with Bader's analysis of the density", "program": "our DFT code", "known_error": "In our tests on over 100 crystals, our DFT code's and VASP's mean charges of an element differed by 0.01 e in the median, and by about 0.3 e at most, in perchlorates, where our DFT code's match a calculation with all the electrons."}, "notes": ["A Bader charge is not an oxidation state: in a salt it's usually smaller, and in an alloy it also counts how the atoms share the space.", "Our own script averages the atoms' charges, and gives any maximum of the density on a bond between two like atoms of a non-metal or metalloid to those atoms.", "Electrons between the atoms, as in an electride, count as an atom's unless the density has a maximum there.", "The remaining notes are on the crystal's structure and ground state.", "r²SCAN leaves the 4f electron of trivalent Ce at the Fermi level, which can make an insulator a metal. A partly filled 4f shell has several states in r²SCAN, and a calculation can end in one that is up to 0.1 eV per atom above the lowest.", "r²SCAN can give a metal moments that are too large, or that the real one lacks, and can choose the wrong order."], "structure": {"origin_choice": 2, "cell": {"a": 3.875, "c": 7.614}, "sites": [["Ce", "2c", 0.25, 0.25, 0.3144], ["Co", "2a", 0.75, 0.25, 0], ["P", "2c", 0.25, 0.25, 0.8515], ["H", "2b", 0.75, 0.25, 0.5]], "relaxed_in": "r²SCAN", "starting_structure": "a calculated one from the Alexandria database"}, "values": {"mean_charges_e": {"Ce": 1.63, "Co": 0.04, "P": -1.0, "H": -0.66}, "mean_basin_volumes_Å3": {"Ce": 19.1, "Co": 11.2, "P": 18.7, "H": 8.2}}, "ground_state": {"method": "r²SCAN", "program": "our DFT code", "energy_above_hull_meV_per_atom": 0, "magnetic_order": "ferrimagnetic", "kind_of_order_is_decided_in_this_method": false}, "run_times": {"this_property": ["Our DFT code, r²SCAN single point with Bader charges (8 atoms, 784 k-points, spin-polarised): 5.3 min on 4 vCPUs (Intel Xeon)."]}}